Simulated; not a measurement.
{"formula": "SrHAsO4", "space_group": "P2/c", "property": "orbital make-up of the electronic states", "method": {"name": "r²SCAN, with Löwdin's projections of the states", "program": "our DFT code", "known_error": "In our tests on 61 crystals, our DFT code and VASP agreed within 0.05 eV on a centre and 1 point on a share nine times in ten, but another choice of orbitals often changes a share by 10 to 60% of itself, and typically moves a centre by 0.1 eV, or by 0.3 for an early metal's d and 0.7 for a metal's p."}, "notes": ["Our DFT code projects the states on free atoms' orbitals, made orthogonal by Löwdin's method, and our own script averages over energy, so counts and shares are approximate.", "A shell's centre is the mean energy of the middle 80% of its filled states, over all its element's atoms, and its marks are the means around their 10% and 90% points. Its count includes its share of the bonds, so a formally empty shell has one too.", "What a shell has below the lowest energy that is counted, as in the 2s bands of N, O and F, is left out, so its count can be short.", "Energies are from the valence-band top, and states are counted down to −12 eV, or −17 for As 4s. A shell may have gaps between its marks, so its centre is a mean and needn't be a level. Weight in a distant band can pull a mark far out, and the centre too.", "The shares of the highest filled and the lowest empty state are means over any states that are degenerate with them. Those within 0.3 eV can differ, since a flatter band nearby can outweigh that state.", "The empty d shell of Sr is projected on for the shares, and not for the counts.", "The d shell of Sr is wide enough to take in part of the neighbours' states, so its weight in the filled states can be too high.", "The remaining notes are on the crystal's structure and ground state.", "The gap in r²SCAN is typically 20 to 30% too narrow, by our tests."], "caution": "Some of these results are doubtful; see the notes after them.", "values": {"filled_shells": {"H 1s": {"electrons_per_atom": 0.4, "centre_eV": -6.55, "lower_mark_eV": -8.4, "upper_mark_eV": -4.5}, "As 4s": {"electrons_per_atom": 0.5, "centre_eV": -8.28, "lower_mark_eV": -8.5, "upper_mark_eV": -7.3}, "As 4p": {"electrons_per_atom": 1.2, "centre_eV": -4.45, "lower_mark_eV": -6.1, "upper_mark_eV": -3.0}, "O 2p": {"electrons_per_atom": 5.0, "centre_eV": -2.3, "lower_mark_eV": -5.9, "upper_mark_eV": -0.5}}, "shares_within_0.3_eV_of_the_valence_band_top_percent": {"O 2p": 97, "Sr 4d": 1, "As 4p": 1, "the rest": 1}, "shares_within_0.3_eV_of_the_conduction_band_bottom_percent": {"O 2p": 20, "As 4s": 17, "H 1s": 2, "the rest": 61}, "shares_of_the_highest_filled_state_percent": {"O 2p": 98, "As 4p": 1, "the rest": 1}, "shares_of_the_lowest_empty_state_percent": {"O 2p": 17, "As 4s": 16, "H 1s": 2, "the rest": 66}}, "structure": {"cell": {"a": 4.842, "b": 6.097, "c": 5.928, "beta": 91.49}, "sites": [["Sr", "2e", 0, 0.2419, 0.25], ["H", "2b", 0.5, 0.5, 0], ["As", "2f", 0.5, 0.7842, 0.25], ["O", "4g", 0.2618, 0.0837, 0.5952], ["O", "4g", 0.3144, 0.3948, 0.9172]], "relaxed_in": "r²SCAN", "starting_structure": "a calculated one, made by putting other elements into a structure from the Materials Project or the Crystallography Open Database and relaxing it with the learned potential PET-OMat"}, "ground_state": {"method": "r²SCAN", "program": "our DFT code", "energy_above_hull_meV_per_atom": 19, "magnetic_order": "none"}, "notes_on_the_results": {"notes": ["The rest of the states lies in shells that aren't named, such as most elements' outer s, or in no orbital, as between the atoms. At the conduction-band bottom it is so large that the named shells are a poor description. Most metals' empty p shells aren't projected on, so their neighbours' counts and shares take in part of that weight."]}, "run_times": {"this_property": ["Our DFT code, r²SCAN single point with density of states, 2 runs (14 atoms, 100 k-points, 1,080-point k-mesh for the density of states): 21 to 33 s each on 16 vCPUs (Intel Xeon).", "Of these, the runs added for the analysis of the shells (methods run: r²SCAN) used 5.6 vCPU-minutes.", "Of these, the runs added for the analysis of the band edges (methods run: r²SCAN) used 8.8 vCPU-minutes.", "A calculation may also rest on runs that weren't added for it."]}}